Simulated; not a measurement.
{"formula": "Ba2CaSi2O6", "space_group": "R-3m", "property": "elastic stiffness", "method": {"name": "r²SCAN, from the stresses under small strains with the atoms relaxed, at 0 K", "program": "dft", "known_error": "In our tests of r²SCAN on semiconductors and insulators without moments, the bulk modulus was typically 6% from the measured one (167 crystals), and the shear modulus 4%, mostly too high (57)."}, "notes": ["The remaining notes are on the crystal's structure and ground state.", "The gap in r²SCAN is typically 20 to 30% too narrow, by our tests."], "caution": "Some of these results are doubtful; see the notes after them.", "structure": {"cell": {"a": 5.89, "c": 18.088}, "sites": [["Ba", "6c", 0, 0, 0.2546], ["Ca", "3a", 0, 0, 0], ["Si", "6c", 0, 0, 0.4367], ["O", "18h", 0.15, 0.85, 0.5948]], "relaxed_in": "r²SCAN", "starting_structure": "a calculated one from the Alexandria database"}, "values": {"bulk_modulus_GPa": null, "shear_modulus_GPa": null, "young_modulus_GPa": null, "poisson_ratio": null, "elastically_stable": null, "elastic_constants_GPa": null, "density_g_per_cm3": 4.28}, "ground_state": {"method": "r²SCAN", "program": "dft", "energy_above_hull_meV_per_atom": 108, "magnetic_order": "none"}, "notes_on_the_results": {"notes": ["A strain of about 1% moves atoms by up to 0.63 Å, and that cell ends about 41 meV per atom below the relaxed crystal. So the crystal is unstable, or only a small barrier keeps it from a lower structure, and there are no reliable elastic constants. Atoms of the site O move furthest, one of them roughly along [1−1−1], under the strain ε₃ = −1%, ε₄ = −0.8%, ε₅ = +1.3% (x along a and y in the plane of a and b).", "A linear fit to the stresses all the same gives, in GPa, C₁₁ = 243, C₁₂ = 4.3, C₁₃ = 57.8, C₃₃ = 127, C₄₄ = −174, C₁₄ = 20.9 (atoms relaxed under strains of about 1%, x along a and y in the plane of a and b). By those the crystal would be mechanically unstable, but such a fit can't show that it is. These numbers may be far off, and don't count as results.", "That fit includes the lower structure's stress, so its numbers aren't this crystal's."]}, "run_times": {"this_property": ["r²SCAN relaxation in a fixed cell for the elastic constants, 4 runs (11 atoms, 100 k-points): from 12 s to 18 s (both of those: 11 steps) on 16 vCPUs, summing to 61 s."]}}